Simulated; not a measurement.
{"formula": "Hf2TiNi2", "space_group": "Immm", "property": "relaxed structure and formation energy", "method": {"name": "r²SCAN", "program": "dft", "known_error": "On alloys and other crystals with few anions or none in our tests, it missed measured formation enthalpies by 0.05 eV per atom and volumes by 1.5% on average. Its competing phases and elements may have used any of our builds. Put on one zero, their energies agreed within 0.13 meV per atom in nine of ten, but about one magnetic run in fifty ended in another state."}, "notes": ["A learned potential took the relaxation's first steps, and DFT finished it. No distortion of lower symmetry was looked for, except any that an order of spins or orbitals brings, so the crystal may be unstable against one.", "The values with spin–orbit coupling rest on a further run, with no atom moved. All the others leave it out.", "The hull is built from a list of measured and predicted phases of these elements, in the same method. Most of those were relaxed by a learned potential and then loosely by DFT, which in a few left the potential's cell as it was.", "In our tests the cohesive energies of 22 transition metals missed by 0.4 eV per atom on average, and a compound carries its elements' errors in proportion.", "The states at the Fermi level are averaged over about 0.1 eV.", "The formation energy is relative to hcp Hf, ω-Ti (lower in r²SCAN than its usual form) and ferromagnetic fcc Ni.", "Our list of phases has no other structure of this formula, so none was compared."], "structure": {"cell": {"a": 3.321, "b": 5.766, "c": 8.565}, "sites": [["Hf", "4i", 0, 0, 0.2966], ["Ti", "2b", 0, 0.5, 0.5], ["Ni", "4g", 0, 0.2911, 0]], "relaxed_in": "r²SCAN", "before_relaxation": {"source": "a calculated one from the Alexandria database", "space_group": "Immm", "cell": {"a": 3.326, "b": 5.873, "c": 8.525}, "sites": [["Hf", "4i", 0, 0, 0.2957], ["Ti", "2b", 0, 0.5, 0.5], ["Ni", "4g", 0, 0.2928, 0]]}}, "values": {"formation_energy_eV_per_atom": -0.327, "energy_above_hull_meV_per_atom": 73, "cohesive_energy_eV_per_atom": 5.67, "band_gap_eV": 0.0, "states_at_fermi_level_per_eV_per_atom": 0.97, "unenhanced_sommerfeld_coefficient_mJ_per_K2_per_mol_of_atoms": 2.28, "density_g_per_cm3": 10.57, "volume_Å3_per_atom": 16.4, "magnetic_order": "none", "formation_energy_with_spin_orbit_eV_per_atom": -0.333, "band_gap_with_spin_orbit_eV": 0.0, "states_at_fermi_level_with_spin_orbit_per_eV_per_atom": 0.96, "dimensions_of_bonding": 3, "is_polar": false, "nearest_neighbours_Å": {"Ti–Ni": 2.36, "Hf–Ni": 2.69}, "neighbours": {"Hf": "6 Ni (4 at 2.69 and 2 at 3.04 Å), 4 Ti (2 at 3.03 and 2 at 3.37 Å) and 7 Hf (2 at 3.32, 4 at 3.42 and 1 at 3.49 Å)", "Ti": "4 Ni at 2.36 Å, 8 Hf (4 at 3.03 and 4 at 3.37 Å) and 2 Ti at 3.32 Å", "Ni": "2 Ti at 2.36 Å, 1 Ni at 2.41 Å and 6 Hf (4 at 2.69 and 2 at 3.04 Å)"}, "lowest_mixture_of_other_formulas": [{"formula": "HfNi", "space_group": "Cmcm", "share_of_atoms": 0.8, "formation_energy_eV_per_atom": -0.5, "structure_is_from": "the Materials Project"}, {"formula": "Ti", "share_of_atoms": 0.2}], "energy_above_that_mixture_meV_per_atom": 73}, "notes_on_the_results": {"notes": ["No lower state came from starting with parallel or opposed spins."]}, "run_times": {"relaxation_and_ground_state": ["The learned potential PET-OMat, first guess at the structure, which DFT may not use (5 atoms): 8 s on 4 vCPUs (Intel Xeon).", "r²SCAN single point, 14 runs: from 5 s (5 atoms, 384 k-points, light settings) to 38 s (10 atoms, 192 k-points, spin-polarised, light settings) on 4 vCPUs, summing to 4.1 min.", "r²SCAN single point, 3 runs (10 atoms, spin-polarised, light settings): from 9 s (288 k-points) to 14 s (192 k-points) on 16 vCPUs (AMD EPYC), summing to 33 s.", "r²SCAN relaxation (5 atoms, 576 k-points, 5 steps): 25 s on 4 vCPUs (Intel Xeon).", "r²SCAN relaxation (5 atoms, 1,152 k-points, 4 steps): 6 s on 16 vCPUs (AMD EPYC).", "r²SCAN single point with band energies (5 atoms, 576 k-points, bands at 398 k-points): 30 s on 4 vCPUs (Intel Xeon).", "r²SCAN single point with density of states (5 atoms, 324 k-points, 2,592-point k-mesh for the density of states): 9 s on 4 vCPUs (AMD EPYC).", "r²SCAN+SOC single point with density of states (5 atoms, 324 k-points, 2,592-point k-mesh for the density of states): 14 s on 16 vCPUs (AMD EPYC).", "Together these used 35 vCPU-minutes."]}}